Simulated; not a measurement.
{"formula": "PdPtB", "space_group": "P2/m", "property": "optical response and colour of a metal", "method": {"name": "r²SCAN", "program": "dft", "known_error": "In our tests on 21 metals, its reflectance near 633 nm missed the measured one by 4 percentage points in the median, but by 19 to 28 in copper, TiN and AuAl₂, and in an earlier test by 38 in VN."}, "notes": ["The spectrum is that of independent particles, without local fields or spin–orbit coupling. The free electrons' damping isn't calculated, but taken as 0.1 eV. The transitions between bands are smeared by 0.1 eV, and their lifetimes, which would smooth peaks and dips, are left out.", "A reflectance is a flat surface's at normal incidence, and the colour is that of its mirror reflection in daylight. They and ε are means over polarisations. The film is free-standing and has that mean ε, and the sunlight is AM1.5G. The sphere is far smaller than the wavelength, and a value for a range is a mean over photon energy.", "The lowest plasmon is taken as the first energy at which ε₁ rises through zero with an ε₂ under 2, or under 5 if that zero is sharp. The strongest peak of energy loss can lie far higher. Over 8 eV ε₁ often grazes zero, so the plasmon can be many eV wide, and another zero could have counted. Its energy hasn't been tested against measurement."], "values": {"unscreened_plasma_energy_of_free_electrons_eV": 5.53, "least_unscreened_plasma_energy_over_polarisations_eV": 4.31, "polarisation_of_plasmon_and_onset": "in the direction in which the crystal conducts best", "lowest_plasmon_eV": 21.75, "interband_onset_eV": null, "reflectance_percent": {"450 nm": 44, "550 nm": 47, "633 nm": 49, "650 nm": 49}, "permittivity_at_633_nm": {"ε1": 6.2, "ε2": 18}, "interband_ε2": {"0.5 eV": 20, "0.75 eV": 15, "1 eV": 12, "1.25 eV": 8.2, "1.5 eV": 10, "2 eV": 17, "3 eV": 11, "5 eV": 11}, "colour_CIELAB": {"L*": 74, "a*": 0, "b*": 3, "C*": 3}, "sunlight_absorbed_by_an_opaque_piece_percent": 47, "daylight_through_a_10_nm_film_percent": 27, "width_of_hyperbolic_range_eV": 0.18, "absorption_of_a_small_sphere_in_water_um2_per_um3": {"400 to 700 nm": 16, "700 to 1350 nm": 7.4}, "mean_interband_ε2_from_800_to_2500_nm": 12}, "structure": {"cell": {"a": 4.523, "b": 3.205, "c": 5.346, "beta": 91.98}, "sites": [["Pd", "2m", 0.2549, 0, 0.6585], ["Pt", "2n", 0.2479, 0.5, 0.1609], ["B", "1a", 0, 0, 0], ["B", "1h", 0.5, 0.5, 0.5]], "relaxed_in": "r²SCAN", "starting_structure": "a calculated one from the Open Quantum Materials Database"}, "ground_state": {"method": "r²SCAN", "program": "dft", "energy_above_hull_meV_per_atom": 0, "magnetic_order": "none"}, "notes_on_the_results": {"notes": ["The free electrons' plasma energy is 5.53 eV (6.4 nearly perpendicular to the ab plane, 5.7 at 8° from a and 4.3 along b). The plasmon is given for light polarised in the direction in which the crystal conducts best. That polarisation's ε₁ first rises through zero at 2.12 eV, but with an ε₂ of 11 that is too damped to count as a plasmon. The lowest zero that is sharp, or has little loss, is the plasmon at 21.75 eV.", "Up to 8 eV, the mean ε₂ of the transitions between bands has a local peak of 17 at 2.0 eV. For light polarised in the direction in which the crystal conducts best, the ε₂ of the transitions between bands is already over 1 at 0.3 eV, the lowest energy that is looked at, so no onset is given. A clear window, in which it stays under 1 just above the plasmon, is looked for only where the plasmon lies under 5 eV.", "At 633 nm, by axis, ε is −2.0 + 11i along c, 7.8 + 17i perpendicular to the bc plane and 13 + 25i along b. Depending on the polarisation, the reflectance runs from 46 to 53%, a contrast of 7 points.", "Between 0.5 and 5 eV, a small sphere of it in water absorbs with its most prominent peak at 1.17 eV, where its cross-section for each volume is 12 μm² per μm³ and ε is −3.6 + 5.1i for the polarisation that absorbs most. By 5 eV that cross-section has risen further, to 42. The sphere's plasmon needs ε₁ near −3.5 and a small ε₂.", "From 1.25 eV to 1.43 eV the crystal is hyperbolic: ε₁ is negative for one polarisation and positive for another, and in both larger in size than ε₂. The loss matters least at 1.30 eV, where ε is −18 + 14i along c and 10 + 8.3i along b. Its lower end is set by the positive ε₁, and just beyond it ε is 8.0 + 8.2i along b. Its upper end is set by the negative ε₁, and just beyond it ε is −12 + 12i along c."]}, "run_times": {"this_property": ["r²SCAN single point with independent-particle optics (6 atoms, 720 k-points, 180-point k-mesh for the optics, 86 bands, k·p interpolation between the k-points): 56 s on 4 vCPUs (AMD EPYC)."]}}